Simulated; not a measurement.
{"step": "TaBr2* + H* → TaBr* + HBr*", "face": "Al₃Ta(110)", "about": "Part of a network of reactions for the thermal atomic layer deposition of Al3Ta on itself. The slab was cut from the crystal at rev-vdW-DF2's lattice (a = 3.846, c = 8.550 Å), and is 8.1 Å thick, with its lowest 57% of atoms held and Al outermost. In rev-vdW-DF2 it had the lowest surface energy of 23 endings of 9 low-index faces that aren't polar, each in its smallest cell, at chemical potentials midway between those of the film's equilibria with its two neighbouring solids. In rev-vdW-DF2's tests of this slab with Cl, CO and an adatom, a finer k-mesh than the energies' moved an energy of adsorption by up to 0.01 eV (0.7%), a wider cell (where the site was the same) by 0.01 eV (0.6%), and more held layers by 0.04 eV (2.3%), where the percentages are of those energies' mean size.", "method": "Plane-wave PAW DFT in our DFT code. rev-vdW-DF2 made the structures and vibrations, from starts that learned potentials proposed, and r²SCAN+rVV10, optB88-vdW and RPBE are single points on those structures. optB88-vdW is close kin to rev-vdW-DF2, so their agreement shows little, and RPBE has no dispersion, so it binds large fragments too weakly. A star marks what is adsorbed. Each fragment is alone in its cell on a clean face, where a film that grows is crowded and rough. Energies are electronic, with no zero-point energy unless they say so. The slab is Al66Ta18, with its lowest 48 atoms held, in a cell of 1.40 nm² by 25 Å, with a dipole correction. Its k-mesh is 2×2 shifted for structures and 3×3 for energies, which are extrapolated from a Gaussian smearing of 0.2 eV. Each energy had a search for lower electronic states. rev-vdW-DF2's also tested for a magnet, and the other methods have spin only where it found one. Wavenumbers are with the slab held still, so by the reduced mass the stretch of a bond to one of its atoms is too low, by up to about half where that atom is much the lighter. Reactants and products are each at their lowest found, and apart, from runs that aren't among those timed here. Atoms count as bonded within 1.22 times the sum of their covalent radii plus 0.1 Å, and hollows of different stacking aren't told apart.", "search": "The learned potential PET-MAD began 36 scans and 80 guesses with the bonds half made, and refined the lowest, which it also tried at 24 other places. Another learned potential climbed from 32 copies of the lowest tops. DFT tried 3 of the lowest paths, and a lower one may exist. Moves between sites and conformers are taken to be faster than the step. One calculator jumped between all these structures, which is the likely cause of any warning on its trajectory's energy.", "known_errors": ["Against 15 barriers of small molecules on Ru, Rh, Ir and NiAl, derived from measurements (three are those of functionals that match molecular beams, one of them RPBE), the mean absolute error was 0.41 eV (46% of the mean size) in rev-vdW-DF2, 0.50 (55%) in r²SCAN+rVV10, 0.35 (39%) in optB88-vdW and 0.16 (18%) in RPBE. On average rev-vdW-DF2 put the 7 from the gas 0.56 eV (77%) too low, the 5 splittings on the surface 0.29 eV (31%) too low and the 3 recombinations 0.28 eV (22%) too high. In rev-vdW-DF2, 29 differences between them of over 0.2 eV (0.87 on average) were 58% off, and 86% had the right sign. So rev-vdW-DF2 missed our pass mark (0.2 eV and 25%, with differences under 50% off and 85% right in sign). RPBE met it. Trends between faces are barely tested. No measured case had a halogen, a precursor or a large ligand, or was on Mo or a silicide.", "In all 26 whole reactions that were checked against tabulated enthalpies (of metal halides, carbonyls and RuO₄), all four methods put the way from the gaseous precursor to the film too far uphill, by a mean 1.6 to 1.9 eV a molecule (47% to 57% of the mean size). Their spread doesn't show this error, and how it's shared among the steps is unknown.", "A random 162 steps were searched again on PET-MAD alone, about three times as hard and from another seed. In rev-vdW-DF2 its top was over 0.1 eV lower (about 14% of a typical barrier) in 24, and that much higher in 11. Only 10 of the lower ones were converged saddles that lead to the products, and those were at most 0.5 eV lower.", "As a test of the program alone, VASP made r²SCAN+rVV10 single points on the same structures for 1099 steps of smaller fragments without spin. Its barriers differed from our DFT code's by a mean 0.004 eV (0.6% of their mean size), and by at most 0.03."], "outcome": "The top is a saddle that was converged on DFT's forces, with a negative curvature along its mode. DFT relaxations from its two sides gave the structures before and after it. Those could stop at 0.05 eV/Å, so either may be a shelf and no true minimum.", "top_above_the_reactants_eV": {"rev-vdW-DF2": 1.84, "r²SCAN+rVV10": 1.84, "optB88-vdW": 1.87, "RPBE": 1.65, "range": "0.22 eV, 12% of their mean size (0.03 eV without RPBE)"}, "reaction_energy_eV": {"rev-vdW-DF2": 1.8, "r²SCAN+rVV10": 1.81, "optB88-vdW": 1.83, "RPBE": 1.51, "range": "0.32 eV, 18% of their mean size (0.03 eV without RPBE)", "signs": "agree"}, "rates": {"about": "By transition-state theory, at kT/h over the highest in free energy of the top and the two sides, with no tunnelling, diffusion or count of equivalent paths. Where two fragments meet, a constant is per site, and is to be multiplied by both coverages. The adsorbate's atoms vibrate harmonically on a rigid slab, with imaginary modes and those under 50 cm⁻¹ raised to that, which understates the entropy of what is loosely bound.", "°C": [200, 300, 400], "forward": {"rev-vdW-DF2_zero_point_change_to_the_top_eV": -0.02, "rev-vdW-DF2_prefactor_over_the_top_at_300_°C_per_s": "2.1e+13", "log10_rate_constant_per_s": {"rev-vdW-DF2": [-6.2, -2.7, -0.3], "r²SCAN+rVV10": [-6.1, -2.7, -0.2], "optB88-vdW": [-6.5, -3.0, -0.5], "RPBE": [-4.1, -1.0, 1.2], "range": [2.4, 2.0, 1.7], "range_without_RPBE": [0.4, 0.3, 0.3]}}, "backward": {"rev-vdW-DF2_zero_point_change_to_the_top_eV": -0.02, "rev-vdW-DF2_prefactor_over_the_top_at_300_°C_per_s": "3.3e+12", "log10_rate_constant_per_s": {"rev-vdW-DF2": [12.2, 12.3, 12.4], "r²SCAN+rVV10": [12.4, 12.4, 12.5], "optB88-vdW": [12.2, 12.3, 12.4], "RPBE": [11.2, 11.5, 11.6], "range": [1.2, 0.9, 0.9], "range_without_RPBE": [0.2, 0.1, 0.1]}}}, "in_rev-vdW-DF2": {"apart": {"TaBr2*": "Ta to 4 Al and 1 Ta", "H*": "H to 2 Al", "TaBr*": "Ta to 5 Al", "HBr*": "no bond to the slab"}, "along_the_path": {"before": {"eV_against_the_top_on_the_structures_mesh": -1.41, "parting_Ta1–Br2_Å": 2.48, "forming_Br2–H4_Å": 3.07, "bonded": "Ta to 5 Al; H to 1 Al and 1 Ta"}, "top": {"eV_against_the_top_on_the_structures_mesh": 0.0, "parting_Ta1–Br2_Å": 3.77, "forming_Br2–H4_Å": 1.48, "bonded": "Ta to 5 Al"}, "after": {"eV_against_the_top_on_the_structures_mesh": -0.04, "parting_Ta1–Br2_Å": 4.6, "forming_Br2–H4_Å": 1.47, "bonded": "Ta to 5 Al"}}, "at_the_top": {"bonds_to_the_slab_Å": {"Ta1–Al(s)": [2.64, 2.74, 2.74, 2.75, 2.75]}, "own_bonds_Å": {"Ta1–Br3": 2.44, "Br2–H4": 1.48}, "bader_charge_e": -0.97, "bader_charges_e": {"Ta1": -0.32, "Br2": -0.23, "Br3": -0.52, "H4": 0.1}, "work_function_eV": {"clean": 4.01, "with_it": 4.54}, "largest_move_of_a_slab_atom_Å": 0.29, "wavenumbers_cm-1": "32i 19 31 40 49 87 99 109 123 172 254 1965", "structure_Å": "Ta1 0.00 0.00 1.30; Br2 -3.29 -0.01 3.14; Br3 0.70 0.01 3.63; H4 -3.26 -0.05 1.66; Al(s) -0.02 0.00 -1.34; Al(s) -1.34 -2.09 0.13; Al(s) 1.32 2.08 0.11; Al(s) 1.32 -2.08 0.11; Al(s) -1.35 2.09 0.13"}}, "run_times": ["a search for a fragment's poses with the learned potential PET-MAD (87 atoms): 285 s on 16 vCPUs (AMD EPYC).", "a search for a step's saddles with the learned potential PET-MAD (88 atoms): 3,783 s on 16 vCPUs (AMD EPYC).", "rev-vdW-DF2 search for a saddle and its ends in our DFT code, with the learned potential PET-MAD choosing the steps, 2 runs (88 atoms): 483 to 906 s each on 16 vCPUs (AMD EPYC, Intel Xeon).", "rev-vdW-DF2 relaxation of a slab in our DFT code (84 atoms): 35 s on 16 vCPUs (AMD EPYC).", "rev-vdW-DF2 single point on a slab in our DFT code, with a search for lower electronic states, 3 runs (84 to 88 atoms): 18 to 418 s each on 16 vCPUs (AMD EPYC, Intel Xeon).", "r²SCAN+rVV10 single point on a slab in our DFT code, with a search for lower electronic states, 2 runs (84 to 88 atoms): 125 to 126 s each on 16 vCPUs (AMD EPYC).", "optB88-vdW single point on a slab in our DFT code, with a search for lower electronic states, 2 runs (84 to 88 atoms): 29 to 43 s each on 16 vCPUs (AMD EPYC).", "RPBE single point on a slab in our DFT code, with a search for lower electronic states, 2 runs (84 to 88 atoms): 28 to 31 s each on 16 vCPUs (AMD EPYC).", "searches for saddles and their ends with a learned potential, and not DFT (88 atoms): 29 s on one shared H100.", "rev-vdW-DF2 force constants of an adsorbate by finite differences in our DFT code (88 atoms): 539 s on 16 vCPUs (AMD EPYC)."]}